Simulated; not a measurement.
{"formula": "CuGaTeSe", "space_group": "I2_12_12_1", "property": "Seebeck coefficient against doping and temperature", "of": {"carriers": "holes"}, "method": {"name": "Boltzmann equation at a constant relaxation time, on HSE06's bands with spin–orbit coupling, as our own script fitted them to its levels and r²SCAN's", "program": "The DFT code and BoltzTraP2 26.3.1", "known_error": "In our tests on 16 doped crystals with gaps under 1 eV in r²SCAN, it missed 66 measured coefficients by 20 μV/K in the median, and nine in ten by under 70."}, "notes": ["BoltzTraP2 interpolated the bands from 200 k-points that symmetry leaves distinct, and misses further points near the edges by about 1 meV.", "Each mass is that of one parabolic band with as many holes and the same conductivity or Seebeck coefficient.", "The values without an axis are for grains of all orientations side by side.", "While one sign of carrier conducts, the coefficient depends on how the relaxation time changes with energy, and not on its length. The second set of values has scattering in proportion to the density of states, which in doped crystals missed measurements by more, nearly always falling short, and sometimes had the wrong sign.", "Doping only moves the Fermi level in the static crystal's bands, which is crude at 10²¹ per cm³. Phonon drag and polarons are left out, and whether the crystal can be so doped or so heated isn't calculated.", "The remaining notes are on the crystal's structure and ground state.", "r²SCAN+rVV10 puts Cu's and Ag's filled d levels too high, so such a compound's gap is typically 0.6 to 1.1 eV too narrow, and can close.", "With spin–orbit coupling a gap in r²SCAN+rVV10 is usually too narrow, so it needn't be nearer the real one than the gap without."], "caution": "Some of these results are doubtful; see the notes after them.", "structure": {"cell": {"a": 5.789, "b": 5.816, "c": 11.484}, "sites": [["Cu", "4c", 0, 0.25, 0.1121], ["Ga", "4c", 0, 0.25, 0.6184], ["Te", "4a", 0.7656, 0, 0.25], ["Se", "4b", 0.25, 0.0001, 0]], "relaxed_in": "r²SCAN+rVV10", "starting_structure": "a calculated one from the Materials Project"}, "values": {"net_doping_per_cm3": [1e+18, 1e+19, 1e+20, 1e+21], "seebeck_coefficient_microvolt_per_K": {"300 K": [423, 243, 103, 39], "600 K": [553, 358, 184, 78], "900 K": [626, 432, 247, 113]}, "seebeck_coefficient_with_scattering_by_density_of_states_microvolt_per_K": {"300 K": [298, 134, 52, 11], "600 K": [442, 253, 105, 22], "900 K": [489, 327, 153, 37]}, "seebeck_coefficient_by_axis_microvolt_per_K": {"a": {"300 K": [400, 227, 105, 40], "600 K": [548, 354, 185, 80], "900 K": [626, 433, 249, 115]}, "b": {"300 K": [432, 249, 103, 42], "600 K": [556, 361, 186, 83], "900 K": [630, 436, 251, 118]}, "c": {"300 K": [442, 255, 103, 35], "600 K": [556, 360, 182, 70], "900 K": [622, 428, 241, 102]}}, "conductivity_over_relaxation_time_1e18_per_ohm_m_s": {"300 K": [0.061, 0.57, 5.0, 39], "600 K": [0.05, 0.5, 4.7, 39], "900 K": [0.046, 0.45, 4.4, 37]}, "conductivity_over_relaxation_time_by_axis_1e18_per_ohm_m_s": {"a": {"300 K": [0.07, 0.62, 5.0, 41], "600 K": [0.053, 0.52, 4.8, 40], "900 K": [0.047, 0.47, 4.5, 39]}, "b": {"300 K": [0.058, 0.56, 5.0, 41], "600 K": [0.05, 0.49, 4.7, 40], "900 K": [0.046, 0.46, 4.4, 39]}, "c": {"300 K": [0.054, 0.54, 4.9, 37], "600 K": [0.049, 0.48, 4.6, 35], "900 K": [0.044, 0.44, 4.2, 33]}}, "undoped_seebeck_coefficient_microvolt_per_K": {"600 K": -557, "900 K": -362}, "undoped_seebeck_coefficient_with_scattering_by_density_of_states_microvolt_per_K": {"600 K": -906, "900 K": -606}, "undoped_seebeck_coefficient_by_axis_microvolt_per_K": {"a": {"600 K": -554, "900 K": -362}, "b": {"600 K": -545, "900 K": -354}, "c": {"600 K": -572, "900 K": -370}}, "undoped_conductivity_over_relaxation_time_1e18_per_ohm_m_s": {"600 K": 6.8e-05, "900 K": 0.0045}, "undoped_conductivity_over_relaxation_time_by_axis_1e18_per_ohm_m_s": {"a": {"600 K": 7e-05, "900 K": 0.0047}, "b": {"600 K": 6.5e-05, "900 K": 0.0044}, "c": {"600 K": 6.8e-05, "900 K": 0.0045}}, "undoped_carriers_of_each_sign_per_cm3": {"600 K": 280000000000000.0, "900 K": 2.2e+16}, "fermi_level_below_the_valence_band_top_eV": {"300 K": [-0.05, 0.01, 0.12, 0.37], "600 K": [-0.18, -0.06, 0.09, 0.36], "900 K": [-0.34, -0.16, 0.04, 0.33]}, "conductivity_mass_in_electron_masses": {"300 K": [0.46, 0.49, 0.57, 0.71], "600 K": [0.56, 0.56, 0.6, 0.73], "900 K": [0.62, 0.62, 0.65, 0.76]}, "seebeck_mass_in_electron_masses": {"300 K": [0.58, 0.64, 0.81, 1.3], "600 K": [0.79, 0.81, 0.9, 1.3], "900 K": [0.95, 0.96, 1.0, 1.4]}, "highest_power_factor_over_relaxation_time_1e10_W_per_m_K2_s": {"300 K": 6.0, "600 K": 23, "900 K": 47}, "doping_at_that_power_factor_per_cm3": {"300 K": 1e+21, "600 K": 1e+21, "900 K": 1e+21}, "seebeck_coefficient_at_that_power_factor_microvolt_per_K": {"300 K": 39, "600 K": 78, "900 K": 113}, "with_a_coefficient_of_at_least_100_microvolt_per_K": {"highest_power_factor_over_relaxation_time_1e10_W_per_m_K2_s": {"300 K": 5.3, "600 K": 21}, "doping_at_that_power_factor_per_cm3": {"300 K": 1e+20, "600 K": 5e+20}, "seebeck_coefficient_at_that_power_factor_microvolt_per_K": {"300 K": 105, "600 K": 101}}, "gap_of_these_bands_eV": 1.09}, "ground_state": {"method": "r²SCAN+rVV10", "program": "dft", "energy_above_hull_meV_per_atom": 24, "magnetic_order": "none"}, "notes_on_the_results": {"notes": ["The bands are r²SCAN's, corrected by a fit to HSE06's own levels at 37 k-points. Near the edges the fit misses a point that is left out of it by about 5 meV, on average.", "The bands have a gap of 1.09 eV, against a gap of 0.46 eV in r²SCAN with spin–orbit coupling.", "Within 0.3 eV of their top, the valence bands have maxima at Γ (one valley) and at Γ (one valley, 0.05 eV lower).", "The undoped values hang on the gap, and the coefficient above all on the assumption that electrons and holes have the same relaxation time. At 600 and 900 K they hold only for a perfect crystal, since a real one's defects can outnumber so few carriers. At 600 K the coefficient can be tens of μV/K off, since the sums count no state over 18 kT from the Fermi level. At 300 K the gap is too wide for the sums to give them.", "The highest power factor is sought among the dopings of 10¹⁷ to 10²¹ per cm³ that give the coefficient the carriers' own sign, and leave the Fermi level within 0.5 eV of the gap. At 300, 600 and 900 K it is still rising at one of those limits. At 300 and 600 K its coefficient is under 100 μV/K in size, so the carriers' own conduction of heat would leave a poor thermoelectric."]}, "run_times": {"this_property": ["r²SCAN single point, 2 runs (8 atoms): 10 s (48 k-points) and 18 s (200 k-points) on 4 vCPUs (AMD EPYC).", "r²SCAN single point with band energies, 2 runs (8 atoms, 128 k-points): 15 s (bands at 4 k-points) and 35 s (bands at 115 k-points) on 4 vCPUs (AMD EPYC).", "r²SCAN+SOC single point with band energies, 6 runs (8 atoms, 96 k-points): from 13 s (bands at 6 k-points) to 47 s (bands at 107 k-points) on 16 vCPUs (AMD EPYC), summing to 2.5 min.", "Gaussian-process model of a hybrid's correction to the bands, 3 runs: 1 s each on 4 vCPUs (AMD EPYC), summing to 3 s.", "HSE06+SOC single point with band energies, 2 runs (8 atoms, 16 k-points, light settings): 2.0 min (bands at 18 k-points) and 2.1 min (bands at 13 k-points) on 16 vCPUs (AMD EPYC).", "BoltzTraP2, band interpolation and Boltzmann transport (8 atoms, 10 bands, 200 irreducible k-points): 12 s on 4 vCPUs (AMD EPYC).", "BoltzTraP2, band interpolation and search for valleys (8 atoms, 10 bands, 200 irreducible k-points): 9 s on 4 vCPUs (AMD EPYC).", "Together these used 1.9 vCPU-hours."]}}